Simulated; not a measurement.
{"formula": "V4AuGaC2", "space_group": "P-6m2", "property": "relaxed structure and formation energy", "method": {"name": "r²SCAN", "program": "dft", "known_error": "On alloys and other crystals with few anions or none in our tests, it missed measured formation enthalpies by 0.05 eV per atom and volumes by 1.5% on average. Its competing phases and elements may have used any of our builds. Put on one zero, their energies agreed within 0.13 meV per atom in nine of ten, but about one magnetic run in fifty ended in another state."}, "notes": ["A learned potential took the relaxation's first steps, and DFT finished it. No distortion of lower symmetry was looked for, except any that an order of spins or orbitals brings, so the crystal may be unstable against one.", "The values with spin–orbit coupling rest on a further run, with no atom moved. All the others leave it out.", "The hull is built from a list of measured and predicted phases of these elements, in the same method. Most of those were relaxed by a learned potential and then loosely by DFT, which in a few left the potential's cell as it was.", "In our tests the cohesive energies of 22 transition metals missed by 0.4 eV per atom on average, and a compound carries its elements' errors in proportion.", "The states at the Fermi level are averaged over about 0.1 eV.", "A label such as V1 counts that element's sites, in the structure's order.", "Our list of phases has no other structure of this formula, so none was compared."], "values": {"formation_energy_eV_per_atom": -0.518, "energy_above_hull_meV_per_atom": 1, "cohesive_energy_eV_per_atom": 5.54, "band_gap_eV": 0.0, "states_at_fermi_level_per_eV_per_atom": 0.47, "unenhanced_sommerfeld_coefficient_mJ_per_K2_per_mol_of_atoms": 1.1, "density_g_per_cm3": 8.5, "volume_Å3_per_atom": 12.07, "magnetic_order": "none", "formation_energy_with_spin_orbit_eV_per_atom": -0.526, "band_gap_with_spin_orbit_eV": 0.0, "states_at_fermi_level_with_spin_orbit_per_eV_per_atom": 0.46, "dimensions_of_bonding": 3, "is_polar": false, "nearest_neighbours_Å": {"V–C": 2.0, "V–Ga": 2.7, "V–Au": 2.81}, "neighbours": {"V1": "3 C at 2.01 Å, 3 Ga at 2.70 Å and 9 V (3 at 2.74 and 6 at 2.93 Å)", "V2": "3 C at 2.00 Å, 9 V (3 at 2.74 and 6 at 2.93 Å) and 3 Au at 2.81 Å", "Au": "6 V at 2.81 Å and 6 Au at 2.93 Å [anticuboctahedron]", "Ga": "6 V at 2.70 Å and 6 Ga at 2.93 Å [anticuboctahedron]", "C": "6 V (3 at 2.00 and 3 at 2.01 Å) [CV₆ octahedron, angles 86 to 94°]"}, "lowest_mixture_of_other_formulas": [{"formula": "V2GaC", "space_group": "P6_3/mmc", "share_of_atoms": 0.5, "formation_energy_eV_per_atom": -0.586, "structure_is_from": "the Materials Project"}, {"formula": "VAu2", "space_group": "Immm", "share_of_atoms": 0.188, "formation_energy_eV_per_atom": -0.168, "structure_is_from": "the Materials Project"}, {"formula": "V6C5", "space_group": "P3_112", "share_of_atoms": 0.172, "formation_energy_eV_per_atom": -0.662, "structure_is_from": "the Materials Project"}, {"formula": "V2C", "space_group": "Pnma", "share_of_atoms": 0.141, "formation_energy_eV_per_atom": -0.572, "structure_is_by_analogy": true}], "energy_above_that_mixture_meV_per_atom": 1}, "structure": {"cell": {"a": 2.928, "c": 13.006}, "sites": [["V", "2g", 0, 0, 0.3385], ["V", "2h", "1/3", "2/3", 0.1724], ["Au", "1a", 0, 0, 0], ["Ga", "1d", "1/3", "2/3", 0.5], ["C", "2i", "2/3", "1/3", 0.2542]], "relaxed_in": "r²SCAN", "before_relaxation": {"source": "a calculated one from the Open Quantum Materials Database", "space_group": "P-6m2", "cell": {"a": 2.942, "c": 13.082}, "sites": [["V", "2g", 0, 0, 0.3382], ["V", "2h", "1/3", "2/3", 0.1728], ["Au", "1a", 0, 0, 0], ["Ga", "1d", "1/3", "2/3", 0.5], ["C", "2i", "2/3", "1/3", 0.2544]]}}, "notes_on_the_results": {"notes": ["Through its 3 C, each V shares edges with 3 V, and corners with 9 V (V–C–V 93 to 179°). That count leaves out Au and Ga.", "The formation energy is relative to bcc V, fcc Au, α-Ga and graphite.", "The V₂C in the mixture lies 9 meV per atom below a measured form, which is in space group Pbcn (COD 1533881).", "No lower state came from starting with parallel or opposed spins."]}, "run_times": {"relaxation_and_ground_state": ["The learned potential PET-OMat, first guess at the structure, which DFT may not use (8 atoms): 13 s on 4 vCPUs (AMD EPYC).", "r²SCAN single point, 12 runs: from 5 s (8 atoms, 432 k-points, light settings) to 41 s (16 atoms, 288 k-points, spin-polarised, light settings) on 4 vCPUs (AMD EPYC), summing to 2.8 min.", "r²SCAN single point, 4 runs (16 atoms, 288 k-points, spin-polarised, light settings): 22 to 27 s each on 16 vCPUs (AMD EPYC), summing to 99 s.", "r²SCAN relaxation (8 atoms, 507 k-points, 5 steps): 16 s on 4 vCPUs (AMD EPYC).", "r²SCAN single point with band energies (8 atoms, 507 k-points, bands at 174 k-points): 23 s on 4 vCPUs (AMD EPYC).", "r²SCAN single point with density of states (8 atoms, 300 k-points, 2,400-point k-mesh for the density of states): 14 s on 4 vCPUs (AMD EPYC).", "r²SCAN+SOC single point with density of states (8 atoms, 300 k-points, 2,400-point k-mesh for the density of states): 21 s on 16 vCPUs (AMD EPYC).", "Together these used 47 vCPU-minutes."]}}